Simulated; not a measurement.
{"step": "Ti(N(CH3)2)2(CH3)Cl* → Ti(N(CH3)2)2Cl* + CH3*", "face": "γ-TiAl(110)", "about": "Part of a network of reactions for the thermal atomic layer deposition of TiAl on itself. The slab was cut from the crystal at rev-vdW-DF2's lattice (a = 2.808, c = 4.064 Å), and is 8.4 Å thick, with its lowest 57% of atoms held and Al outermost. Its indices are those of the usual four-atom cell, whose a is √2 times that one. In rev-vdW-DF2 it had the lowest surface energy, by only 1 to 3%, of 8 endings of 5 low-index faces that aren't polar, each in its smallest cell, at chemical potentials midway between those of the film's equilibria with its two neighbouring solids. In rev-vdW-DF2's tests of this slab with Cl, CO and an adatom, a finer k-mesh than the energies' moved an energy of adsorption by up to 0.02 eV (1.3%), a wider cell (where the site was the same) by 0.02 eV (1.4%), and more held layers by 0.09 eV (6.0%), where the percentages are of those energies' mean size. The film is taken to be this form of the crystal, though it may grow in another, or be amorphous. The clean slab has no moment in rev-vdW-DF2, but r²SCAN+rVV10 has a magnetic state that is 5 meV an atom lower, which isn't used.", "method": "Plane-wave PAW DFT in our DFT code. rev-vdW-DF2 made the structures and vibrations, from starts that learned potentials proposed, and r²SCAN+rVV10, optB88-vdW and RPBE are single points on those structures. optB88-vdW is close kin to rev-vdW-DF2, so their agreement shows little, and RPBE has no dispersion, so it binds large fragments too weakly. A star marks what is adsorbed. Each fragment is alone in its cell on a clean face, where a film that grows is crowded and rough. Energies are electronic, with no zero-point energy unless they say so. The slab is Al48Ti36, with its lowest 48 atoms held, in a cell of 1.37 nm² by 25 Å, with a dipole correction. Its k-mesh is 2×2 shifted for structures and 3×3 for energies, which are extrapolated from a Gaussian smearing of 0.2 eV. Each energy had a search for lower electronic states. rev-vdW-DF2's also tested for a magnet, and the other methods have spin only where it found one. Wavenumbers are with the slab held still, so by the reduced mass the stretch of a bond to one of its atoms is too low, by up to about half where that atom is much the lighter. Reactants and products are each at their lowest found, and apart, from runs that aren't among those timed here. Atoms count as bonded within 1.22 times the sum of their covalent radii plus 0.1 Å, and hollows of different stacking aren't told apart.", "search": "The learned potential PET-MAD began 18 scans and 40 guesses with the bonds half made, and refined the lowest, which it also tried at 24 other places. Another learned potential climbed from 32 copies of the lowest tops. DFT tried 3 of the lowest paths, and a lower one may exist. Moves between sites and conformers are taken to be faster than the step. One calculator jumped between all these structures, which is the likely cause of any warning on its trajectory's energy.", "known_errors": ["Against 15 barriers of small molecules on Ru, Rh, Ir and NiAl, derived from measurements (three are those of functionals that match molecular beams, one of them RPBE), the mean absolute error was 0.41 eV (46% of the mean size) in rev-vdW-DF2, 0.50 (55%) in r²SCAN+rVV10, 0.35 (39%) in optB88-vdW and 0.16 (18%) in RPBE. On average rev-vdW-DF2 put the 7 from the gas 0.56 eV (77%) too low, the 5 splittings on the surface 0.29 eV (31%) too low and the 3 recombinations 0.28 eV (22%) too high. In rev-vdW-DF2, 29 differences between them of over 0.2 eV (0.87 on average) were 58% off, and 86% had the right sign. So rev-vdW-DF2 missed our pass mark (0.2 eV and 25%, with differences under 50% off and 85% right in sign). RPBE met it. Trends between faces are barely tested. No measured case had a halogen, a precursor or a large ligand, or was on Mo or a silicide.", "In all 26 whole reactions that were checked against tabulated enthalpies (of metal halides, carbonyls and RuO₄), all four methods put the way from the gaseous precursor to the film too far uphill, by a mean 1.6 to 1.9 eV a molecule (47% to 57% of the mean size). Their spread doesn't show this error, and how it's shared among the steps is unknown.", "A random 162 steps were searched again on PET-MAD alone, about three times as hard and from another seed. In rev-vdW-DF2 its top was over 0.1 eV lower (about 14% of a typical barrier) in 24, and that much higher in 11. Only 10 of the lower ones were converged saddles that lead to the products, and those were at most 0.5 eV lower.", "As a test of the program alone, VASP made r²SCAN+rVV10 single points on the same structures for 1099 steps of smaller fragments without spin. Its barriers differed from our DFT code's by a mean 0.004 eV (0.6% of their mean size), and by at most 0.03."], "outcome": "The top is a saddle that was converged on DFT's forces, with a negative curvature along its mode. DFT relaxations from its two sides gave the structures before and after it. Those could stop at 0.05 eV/Å, so either may be a shelf and no true minimum.", "top_above_the_reactants_eV": {"rev-vdW-DF2": 0.57, "r²SCAN+rVV10": 0.65, "optB88-vdW": 0.55, "RPBE": 0.43, "range": "0.22 eV, 40% of their mean size (0.10 eV without RPBE)"}, "reaction_energy_eV": {"rev-vdW-DF2": 0.03, "r²SCAN+rVV10": 0.09, "optB88-vdW": -0.01, "RPBE": -0.37, "range": "0.46 eV, 368% of their mean size (0.10 eV without RPBE)", "signs": "differ, but only by RPBE's"}, "rates": {"about": "By transition-state theory, at kT/h over the highest in free energy of the top and the two sides, with no tunnelling, diffusion or count of equivalent paths. Where two fragments meet, a constant is per site, and is to be multiplied by both coverages. The adsorbate's atoms vibrate harmonically on a rigid slab, with imaginary modes and those under 50 cm⁻¹ raised to that, which understates the entropy of what is loosely bound.", "°C": [200, 300, 400], "forward": {"rev-vdW-DF2_zero_point_change_to_the_top_eV": -0.03, "rev-vdW-DF2_prefactor_over_the_top_at_300_°C_per_s": "2.7e+13", "log10_rate_constant_per_s": {"rev-vdW-DF2": [7.6, 8.7, 9.4], "r²SCAN+rVV10": [6.8, 8.0, 8.8], "optB88-vdW": [7.9, 8.9, 9.6], "RPBE": [9.2, 10.0, 10.5], "range": [2.4, 2.0, 1.7], "range_without_RPBE": [1.1, 0.9, 0.8]}}, "backward": {"rev-vdW-DF2_zero_point_change_to_the_top_eV": 0.04, "rev-vdW-DF2_prefactor_over_the_top_at_300_°C_per_s": "6.4e+10", "log10_rate_constant_per_s": {"rev-vdW-DF2": [4.6, 5.6, 6.3], "r²SCAN+rVV10": [4.4, 5.5, 6.2], "optB88-vdW": [4.5, 5.5, 6.3], "RPBE": [1.9, 3.4, 4.5], "range": [2.7, 2.2, 1.8], "range_without_RPBE": [0.2, 0.1, 0.1]}}}, "in_rev-vdW-DF2": {"apart": {"Ti(N(CH3)2)2(CH3)Cl*": "Ti to 4 Al and 1 Ti; C to 1 Al; N to 1 Al (×2); Cl to 1 Al", "Ti(N(CH3)2)2Cl*": "Ti to 4 Al and 1 Ti; N to 1 Al (×2)", "CH3*": "C to 1 Al"}, "along_the_path": {"before": {"eV_against_the_top_on_the_structures_mesh": -0.26, "parting_Ti1–C2_Å": 2.39, "bonded": "Ti to 4 Al and 1 Ti; C to 1 Al; N to 1 Al (×2); Cl to 1 Al"}, "top": {"eV_against_the_top_on_the_structures_mesh": 0.0, "parting_Ti1–C2_Å": 3.45, "bonded": "Ti to 4 Al and 1 Ti; C to 1 Al; N to 1 Al (×2)"}, "after": {"eV_against_the_top_on_the_structures_mesh": -0.19, "parting_Ti1–C2_Å": 4.24, "bonded": "Ti to 4 Al and 1 Ti; C to 2 Al; N to 1 Al (×2)"}}, "at_the_top": {"bonds_to_the_slab_Å": {"Ti1–Al(s)": [2.81, 2.84, 3.08, 3.08], "Ti1–Ti(s)": [2.81], "C2–Al(s)": [2.06], "N10–Al(s)": [1.98], "N19–Al(s)": [2.01]}, "own_bonds_Å": {"Ti1–N10": 2.19, "C6–N10": 1.48, "N10–C11": 1.48, "Ti1–N19": 2.16, "C15–N19": 1.48, "N19–C20": 1.48, "Ti1–Cl24": 2.28}, "bader_charge_e": -1.59, "bader_charges_e": {"Ti1": 1.29, "C2": -0.66, "C6": 0.3, "N10": -1.35, "C11": 0.3, "C15": 0.28, "N19": -1.36, "C20": 0.3, "Cl24": -0.64}, "work_function_eV": {"clean": 4.29, "with_it": 3.87}, "d_band_centre_of_the_bonded_atoms_when_clean_eV": 1.13, "largest_move_of_a_slab_atom_Å": 0.26, "wavenumbers_cm-1": "44i 63 71 81 89 103 121 162 175 182 193 205 216 222 249 250 262 274 285 301 330 363 374 386 412 420 508 529 601 636 881 887 1009 1016 1065 1072 1081 1083 1118 1123 1149 1189 1195 1374 1376 1382 1391 1407 1409 1414 1423 1428 1435 1439 1445 1454 1465 2873 2888 2893 2894 2896 2925 2936 2942 2955 2968 3001 3013 3022 3023 3053", "structure_Å": "Ti1 0.00 0.00 1.66; C2 2.38 2.45 2.17; H3 1.83 3.40 2.27; H4 3.46 2.65 2.28; H5 2.05 1.84 3.02; C6 -1.80 -2.31 2.86; H7 -1.15 -3.04 2.34; H8 -1.43 -2.17 3.89; H9 -2.81 -2.77 2.92; N10 -1.87 -1.03 2.13; C11 -2.96 -0.26 2.77; H12 -2.71 -0.02 3.82; H13 -3.89 -0.86 2.76; H14 -3.17 0.67 2.24; C15 1.43 -2.43 2.78; H16 1.04 -2.31 3.80; H17 0.70 -2.98 2.17; H18 2.34 -3.06 2.84; N19 1.76 -1.13 2.16; C20 2.91 -0.58 2.93; H21 2.60 -0.24 3.93; H22 3.37 0.26 2.40; H23 3.67 -1.37 3.04; Cl24 -0.70 1.84 2.81; Ti(s) 0.08 0.26 -1.14; Al(s) -2.08 -1.15 0.16; Al(s) 2.14 -1.16 0.19; Al(s) -1.96 1.71 0.00; Al(s) 2.12 1.74 0.25"}}, "run_times": ["a search for a fragment's poses with the learned potential PET-MAD (108 atoms): 980 s on 16 vCPUs (AMD EPYC).", "a search for a step's saddles with the learned potential PET-MAD (108 atoms): 1,354 s on 16 vCPUs (AMD EPYC).", "rev-vdW-DF2 search for a saddle and its ends in our DFT code, with the learned potential PET-MAD choosing the steps, 2 runs (108 atoms): 694 to 1,020 s each on 16 vCPUs (AMD EPYC).", "rev-vdW-DF2 relaxation of a slab in our DFT code (84 atoms): 24 s on 16 vCPUs (AMD EPYC).", "rev-vdW-DF2 single point on a slab in our DFT code, with a search for lower electronic states, 3 runs (84 to 108 atoms): 22 to 481 s each on 16 vCPUs (AMD EPYC, Intel Xeon).", "r²SCAN+rVV10 single point on a slab in our DFT code, with a search for lower electronic states, 2 runs (84 to 108 atoms): 85 to 146 s each on 16 vCPUs (AMD EPYC).", "optB88-vdW single point on a slab in our DFT code, with a search for lower electronic states, 2 runs (84 to 108 atoms): 35 to 51 s each on 16 vCPUs (AMD EPYC).", "RPBE single point on a slab in our DFT code, with a search for lower electronic states, 2 runs (84 to 108 atoms): 26 to 45 s each on 16 vCPUs (AMD EPYC).", "searches for saddles and their ends with a learned potential, and not DFT (108 atoms): 12 s on one shared H100.", "rev-vdW-DF2 force constants of an adsorbate by finite differences in our DFT code, 4 runs (108 atoms): 528 to 1,148 s each on 16 vCPUs (AMD EPYC, Intel Xeon)."]}